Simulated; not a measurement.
{"formula": "NdB6", "space_group": "Pm-3m", "property": "the elastic constants, and the bulk, shear and Young's moduli", "method": {"name": "small strains, starting from the crystal as relaxed in r²SCAN+rVV10", "program": "our DFT code", "run_in": "r²SCAN+rVV10", "as_run": ["Our DFT code strained the relaxed crystal, in r²SCAN+rVV10."], "in_general": "The cell is strained slightly along each independent direction, its atoms are relaxed, and the elastic constants are read from the stresses, in the ground state's own method and magnetic order. The moduli are Hill's means for a dense polycrystal at 0 K. They say how a perfect crystal gives at first, and nothing of when it yields or breaks. Our DFT code, VASP or ABINIT gives the forces and stresses, and our own scripts fit the constants to them. Outside our DFT code they also relax the atoms, and they correct VASP's stress for its cutoff.", "caveats": ["Our PAW files hold the 4f electrons of Nd in the core, as those of a trivalent ion, so its 4f moments and levels are left out unless a method treats that shell by name."]}, "notes": ["Our DFT code strained the relaxed crystal, in r²SCAN+rVV10."], "structure": {"cell": {"a": 4.123}, "sites": [["Nd", "1a", 0, 0, 0], ["B", "6f", 0.1996, 0.5, 0.5]], "relaxed_in": "r²SCAN+rVV10", "starting_structure": "a measured one from the Crystallography Open Database"}, "values": {"bulk_modulus_in_GPa": 184, "shear_modulus_in_GPa": 120, "Young's_modulus_in_GPa": 296}, "notes_on_the_results": {"notes": ["Elastic constants in GPa (atoms relaxed under strains of about 2%): C₁₁ = 490, C₁₂ = 30.4, C₄₄ = 75.2.", "A polycrystal, by Hill's mean: bulk modulus 184 GPa, shear modulus 120 GPa, Young's modulus 296 GPa, Poisson's ratio 0.23."]}, "run_times": {"this_calculation": ["Our DFT code, r²SCAN+rVV10 relaxation in a fixed cell for the elastic constants, 2 runs (7 atoms, 17×17×17 k-mesh, 5 steps): 26 to 30 s each on 16 vCPUs (AMD EPYC)."]}}